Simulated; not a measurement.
{"formula": "BeO", "space_group": "P6_3mc", "property": "the elastic constants, and the bulk, shear and Young's moduli", "method": {"name": "small strains, starting from the crystal as relaxed in PBE", "program": "our DFT code", "run_in": "PBE", "as_run": ["Our DFT code strained the relaxed crystal, in PBE."], "in_general": "The cell is strained slightly along each independent direction, its atoms are relaxed, and the elastic constants are read from the stresses, in the ground state's own method and magnetic order. The moduli are Hill's means for a dense polycrystal at 0 K. They say how a perfect crystal gives at first, and nothing of when it yields or breaks. Our DFT code, VASP or ABINIT gives the forces and stresses, and our own scripts fit the constants to them. Outside our DFT code they also relax the atoms, and they correct VASP's stress for its cutoff."}, "notes": ["Our DFT code strained the relaxed crystal, in PBE."], "structure": {"cell": {"a": 2.712, "c": 4.404}, "sites": [["Be", "2b", "1/3", "2/3", 0], ["O", "2b", "1/3", "2/3", 0.3778]], "relaxed_in": "PBE", "starting_structure": "a measured one from the Crystallography Open Database"}, "values": {"bulk_modulus_in_GPa": 209, "shear_modulus_in_GPa": 154, "Young's_modulus_in_GPa": 371}, "notes_on_the_results": {"notes": ["Elastic constants in GPa (atoms relaxed under strains of about 1%, x along a and y in the plane of a and b): C₁₁ = 428, C₁₂ = 117, C₁₃ = 83.2, C₃₃ = 462, C₄₄ = 137.", "A polycrystal, by Hill's mean: bulk modulus 209 GPa, shear modulus 154 GPa, Young's modulus 371 GPa, Poisson's ratio 0.20."]}, "run_times": {"this_calculation": ["Our DFT code, PBE relaxation in a fixed cell for the elastic constants, 4 runs (4 atoms, 847 k-points): from 1 s (3 steps) to 4 s (4 steps) on 4 vCPUs (AMD EPYC), summing to 10 s."]}}